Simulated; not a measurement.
{"formula": "Pt3Cu2", "space_group": "R-3m", "property": "orbital make-up of the electronic states", "method": {"name": "r²SCAN, with Löwdin's projections of the states", "program": "our DFT code", "known_error": "In our tests on 61 crystals, our DFT code and VASP agreed within 0.05 eV on a centre and 1 point on a share nine times in ten, but another choice of orbitals often changes a share by 10 to 60% of itself, and typically moves a centre by 0.1 eV, or by 0.3 for an early metal's d and 0.7 for a metal's p."}, "notes": ["Our DFT code projects the states on free atoms' orbitals, made orthogonal by Löwdin's method, and our own script averages over energy, so counts and shares are approximate.", "A shell's centre is the mean energy of the middle 80% of its filled states, over all its element's atoms, and its marks are the means around their 10% and 90% points. Its count includes its share of the bonds, so a formally empty shell has one too.", "Energies are from the Fermi level, and states are counted down to −12 eV. A shell may have gaps between its marks, so its centre is a mean and needn't be a level. Weight in a distant band can pull a mark far out, and the centre too.", "Densities of states are of both spins, and are converged to about 5%, except beside narrow peaks and in dips. Those at the Fermi level are averaged over about 0.1 eV, so beside a steep edge they take in its tail.", "The rest of the states lies in shells that aren't named, such as most elements' outer s, or in no orbital, as between the atoms. Most metals' empty p shells aren't projected on, so their neighbours' counts and shares take in part of that weight.", "These states are calculated without spin–orbit coupling, which would split Pt 5d."], "values": {"filled_shells": {"Pt 5d": {"electrons_per_atom": 9.0, "centre_eV": -3.35, "lower_mark_eV": -6.0, "upper_mark_eV": -0.7}, "Cu 3d": {"electrons_per_atom": 9.8, "centre_eV": -2.25, "lower_mark_eV": -4.0, "upper_mark_eV": -0.9}}, "states_at_the_fermi_level_per_eV_per_atom": 0.79, "mean_states_per_eV_per_atom_in_ranges_from_the_fermi_level": {"−1.5 to 0 eV": 1.51, "−0.3 to 0 eV": 1.04, "0 to 0.3 eV": 0.52, "0 to 1.5 eV": 0.36}, "shares_at_the_fermi_level_percent": {"Pt 5d": 72, "Cu 3d": 18, "the rest": 11}, "states_at_the_fermi_level_per_eV_per_atom_of_its_element": {"Pt 5d": 0.94, "Cu 3d": 0.35}}, "structure": {"cell": {"a": 2.72, "c": 32.683}, "sites": [["Pt", "3a", 0, 0, 0], ["Pt", "6c", 0, 0, 0.2038], ["Cu", "6c", 0, 0, 0.3984]], "relaxed_in": "r²SCAN", "starting_structure": "a calculated one from the Alexandria database"}, "ground_state": {"method": "r²SCAN", "program": "our DFT code", "energy_above_hull_meV_per_atom": 19, "magnetic_order": "none"}, "notes_on_the_results": {"notes": ["Within 1.5 eV of the Fermi level the density of states, per eV and atom and averaged over about 0.1 eV, is highest (2.09) at −1.15 eV. Within 1.5 eV of the Fermi level it is lowest (0.29) at the upper end of that range."]}, "run_times": {"this_property": ["Our DFT code, r²SCAN single point with density of states (5 atoms, 15×15×15 k-mesh, 28×28×28 k-mesh for the density of states): 38 s on 16 vCPUs (AMD EPYC)."]}}